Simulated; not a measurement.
{"formula": "C3H5ClN2O", "space_group": "P2_1/c", "property": "relaxed structure and formation energy", "method": {"name": "r²SCAN+rVV10", "program": "dft", "known_error": "On molecular and organic crystals with hydrogen in our tests, none with a Hubbard U, it put 14 formation energies 0.1 eV per atom below their measured enthalpies, and made volumes 5% too small, on average. Its competing phases and elements may have used any of our builds. Put on one zero, their energies agreed within 0.13 meV per atom in nine of ten, but about one magnetic run in fifty ended in another state."}, "notes": ["The hull is built from a list of measured and predicted phases of these elements, in the same method. Most of those were relaxed by a learned potential and then loosely by DFT, which in a few left the potential's cell as it was.", "The formation energy leaves out zero-point energy, which matters with so much hydrogen, and in our tests those of compounds rich in N–H bonds lay 0.06 to 0.19 eV per atom below their measured enthalpies.", "The cohesive energy is relative to free atoms, and not to free molecules.", "An organic compound can lie far above the hull and still keep, since its bonds change only over high barriers.", "The groups are judged by their atoms' distances, and leave out bonds to metals.", "A label such as C1 counts that element's sites, in the structure's order.", "The formation energy is relative to graphite, H₂ molecules, O₂ molecules, N₂ molecules and Cl₂ molecules.", "Our list of phases has no other structure of this formula, so none was compared.", "In a crystal of molecules, the gap in r²SCAN+rVV10 was typically 35 to 45% narrower than by G₀W₀ in our tests."], "values": {"formation_energy_eV_per_atom": -0.244, "energy_above_hull_meV_per_atom": 346, "cohesive_energy_eV_per_atom": 4.29, "band_gap_eV": 4.71, "gap_is_direct": false, "least_direct_gap_eV": 4.86, "density_g_per_cm3": 1.65, "volume_Å3_per_atom": 10.1, "magnetic_order": "none", "covalent_groups_of_non_metals_per_formula_unit": {"C3H5N2O": 1}, "dimensions_of_bonding": 0, "is_polar": false, "nearest_neighbours_Å": {"H–O": 1.02, "H–N": 1.03, "C–H": 1.07, "C–N": 1.33, "H–Cl": 1.89}, "neighbours": {"C1": "1 H at 1.08 Å and 2 N at 1.33 Å (N–C–N 106°)", "C2 and C3": "1 H at 1.07 to 1.08 Å, 1 C at 1.36 Å and 1 N at 1.37 Å (C–C–N 105 to 107°)", "H1": "1 O at 1.02 Å, facing 1 Cl at 1.89 Å (O–H···Cl 172°)", "H2, H3 and H5": "1 C at 1.07 to 1.08 Å", "H4": "1 N at 1.03 Å, facing 1 Cl at 2.23 Å (N–H···Cl 144°)", "O": "1 H at 1.02 Å and 1 N at 1.36 Å", "N1": "2 C at 1.33 and 1.37 Å and 1 O at 1.36 Å", "N2": "1 H at 1.03 Å and 2 C at 1.33 and 1.37 Å (C–N–C 110°)", "Cl": "1 H at 1.89 Å"}, "lowest_mixture_of_other_formulas": [{"formula": "NH4Cl", "space_group": "P-43m", "share_of_atoms": 0.5, "formation_energy_eV_per_atom": -0.706, "structure_is_from": "the Materials Project"}, {"formula": "C3H3O3N3", "space_group": "C2/c", "share_of_atoms": 0.333, "formation_energy_eV_per_atom": -0.711, "structure_is_from": "the Materials Project"}, {"formula": "C", "share_of_atoms": 0.167}], "energy_above_that_mixture_meV_per_atom": 346}, "measured": ["The calculation began from the structure of COD 1508497 (doi:10.3390/cryst2041492).", "Measured: volume 10.48 Å³/atom (173 K, diffraction)."], "structure": {"cell": {"a": 4.178, "b": 10.614, "c": 11.509, "beta": 108.26}, "sites": [["C", "4e", 0.1194, 0.0765, 0.2067], ["C", "4e", 0.2203, 0.5523, 0.8673], ["C", "4e", 0.3637, 0.6022, 0.7863], ["H", "4e", 0.0515, 0.2054, 0.4055], ["H", "4e", 0.0174, 0.1523, 0.1438], ["H", "4e", 0.2112, 0.5838, 0.9551], ["H", "4e", 0.3713, 0.5374, 0.6133], ["H", "4e", 0.5001, 0.6885, 0.7893], ["O", "4e", 0.1119, 0.6354, 0.1366], ["N", "4e", 0.0719, 0.0581, 0.3147], ["N", "4e", 0.2998, 0.5208, 0.6895], ["Cl", "4e", 0.3987, 0.1788, 0.9805]], "relaxed_in": "r²SCAN+rVV10", "before_relaxation": {"source": "a measured one from the Crystallography Open Database", "space_group": "P2_1/c", "cell": {"a": 4.269, "b": 10.754, "c": 11.529, "beta": 108.16}, "sites": [["C", "4e", 0.1257, 0.0745, 0.2054], ["C", "4e", 0.2244, 0.5517, 0.8651], ["C", "4e", 0.3609, 0.6014, 0.7849], ["H", "4e", 0.0425, 0.1916, 0.4005], ["H", "4e", 0.0485, 0.1425, 0.1515], ["H", "4e", 0.2269, 0.5851, 0.9417], ["H", "4e", 0.3581, 0.531, 0.6261], ["H", "4e", 0.4784, 0.6776, 0.794], ["O", "4e", 0.0977, 0.635, 0.1376], ["N", "4e", 0.0816, 0.0572, 0.3129], ["N", "4e", 0.299, 0.5217, 0.6881], ["Cl", "4e", 0.4028, 0.1797, 0.9807]]}}, "notes_on_the_results": {"notes": ["DFT reaches this structure both by itself and after a learned potential has taken the relaxation's first steps. No distortion of lower symmetry was looked for, except any that an order of spins or orbitals brings, so the crystal may be unstable against one.", "The strongest bonds, judged by their lengths, form separate C₃H₅ON₂ groups and single Cl atoms, and the shortest contact between those is H–Cl at 1.89 Å. Between atoms other than H it is O–Cl at 2.91 Å.", "No moments survive from a start with parallel spins.", "The band gap is indirect, from Γ to the zone-boundary point k = (0.5, 0, 0). The least direct gap lies at the zone-boundary point k = (0.5, 0, 0). Here k is in the reciprocal axes of the conventional cell."]}, "run_times": {"relaxation_and_ground_state": ["The learned potential PET-MAD, first guess at the structure, which DFT may not use (48 atoms): 26 s on 4 vCPUs (AMD EPYC).", "r²SCAN+rVV10 single point, 2 runs (48 atoms, spin-polarised): 19 s (20 k-points) and 19 s (24 k-points) on 16 vCPUs (Intel Xeon).", "r²SCAN+rVV10 relaxation, 4 runs (48 atoms): from 11 s (12 k-points, 9 steps) to 47 s (20 k-points, 14 steps) on 16 vCPUs (Intel Xeon), summing to 97 s.", "r²SCAN+rVV10 single point with band energies, 3 runs (48 atoms, 24 k-points): from 12 s (bands at 75 k-points) to 14 s (bands at 21 k-points) on 16 vCPUs, summing to 38 s.", "Together these used 48 vCPU-minutes."]}}